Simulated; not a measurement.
{"formula": "ZnNiCr4O8", "space_group": "Cm", "property": "orbital make-up of the electronic states", "method": {"name": "r²SCAN+U (U = 2.4 eV on Ni and 1 eV on Cr), with Löwdin's projections of the states", "program": "our DFT code", "known_error": "In our tests on eleven compounds of Cr to Ni, VASP's U, which acts on other orbitals than our DFT code's, gave the d states 1 to 9 points more of the valence edge, in one made the lowest empty state another band's, and moved the d states' centre up by up to 0.4 eV and the anion's p down by up to 0.6 in the five where those were compared, while another choice of orbitals often changes a share by 10 to 60% of itself."}, "notes": ["Our DFT code projects the states on free atoms' orbitals, made orthogonal by Löwdin's method, and our own script averages over energy, so counts and shares are approximate.", "A shell's centre is the mean energy of the middle 80% of its filled states, over all its element's atoms, and its marks are the means around their 10% and 90% points. Its count includes its share of the bonds, so a formally empty shell has one too.", "What a shell has below the lowest energy that is counted, as in the 2s bands of N, O and F, is left out, so its count can be short.", "In our tests against measurement (in arXiv:1505.05245 and arXiv:2007.11150), r²SCAN put the d states of Zn and Cd 1.6 to 3.2 eV too high.", "Energies are from the valence-band top, and states are counted down to −12 eV, or −17 for Zn 3d. A shell may have gaps between its marks, so its centre is a mean and needn't be a level. Weight in a distant band can pull a mark far out, and the centre too.", "The U lowers the filled states of the shell that it acts on and raises the empty ones, so these figures depend on its size.", "The shares of the highest filled and the lowest empty state are means over any states that are degenerate with them. Those within 0.3 eV can differ, since a flatter band nearby can outweigh that state.", "The rest of the states lies in shells that aren't named, such as most elements' outer s, or in no orbital, as between the atoms. Most metals' empty p shells aren't projected on, so their neighbours' counts and shares take in part of that weight.", "The remaining notes are on the crystal's structure and ground state.", "In our tests on oxides, the gap in r²SCAN with a U missed measured ones by 0.5 eV on average, and was about as often too wide as too narrow.", "r²SCAN+U can choose the wrong magnetic order, or give one to a crystal that really has none.", "With a U, an order of the d orbitals can distort a crystal far more than it really does."], "caution": "The crystal's structure or ground state is in some doubt; see the notes after the results.", "values": {"filled_shells": {"Zn 3d": {"electrons_per_atom": 9.9, "centre_eV": -5.19, "lower_mark_eV": -6.2, "upper_mark_eV": -2.9}, "Ni 3d": {"electrons_per_atom": 8.1, "centre_eV": -3.63, "lower_mark_eV": -6.0, "upper_mark_eV": -1.5}, "Cr 3d": {"electrons_per_atom": 4.1, "centre_eV": -2.23, "lower_mark_eV": -5.6, "upper_mark_eV": -0.3}, "O 2p": {"electrons_per_atom": 5.1, "centre_eV": -3.83, "lower_mark_eV": -6.1, "upper_mark_eV": -1.4}}, "shares_within_0.3_eV_of_the_valence_band_top_percent": {"Cr 3d": 58, "O 2p": 33, "Ni 3d": 4, "Zn 3d": 1, "the rest": 4}, "shares_within_0.3_eV_of_the_conduction_band_bottom_percent": {"Ni 3d": 75, "Cr 3d": 12, "O 2p": 7, "the rest": 6}, "shares_of_the_highest_filled_state_percent": {"Cr 3d": 55, "O 2p": 36, "Ni 3d": 3, "Zn 3d": 1, "the rest": 5}, "shares_of_the_lowest_empty_state_percent": {"Ni 3d": 67, "Cr 3d": 18, "O 2p": 6, "the rest": 9}}, "structure": {"cell": {"a": 10.109, "b": 5.887, "c": 5.904, "beta": 124.57}, "sites": [["Zn", "2a", 0, 0, 0], ["Ni", "2a", 0.2515, 0, 0.7594], ["Cr", "2a", 0.6249, 0, 0.3791], ["Cr", "2a", 0.6251, 0, 0.8763], ["Cr", "4b", 0.3739, 0.2506, 0.3767], ["O", "2a", 0.3844, 0, 0.6124], ["O", "2a", 0.3877, 0, 0.1665], ["O", "2a", 0.8634, 0, 0.1376], ["O", "2a", 0.8638, 0, 0.5939], ["O", "4b", 0.1123, 0.2701, 0.6133], ["O", "4b", 0.1343, 0.274, 0.1357]], "relaxed_in": "r²SCAN+U (U = 2.4 eV on Ni and 1 eV on Cr)", "starting_structure": "a calculated one from the Materials Project"}, "ground_state": {"method": "r²SCAN+U", "program": "our DFT code", "energy_above_hull_meV_per_atom": 12, "magnetic_order": "antiferromagnetic", "kind_of_order_is_decided_in_this_method": false}, "notes_on_the_results": {"notes": ["The remaining notes are on the crystal's structure and ground state.", "The crystal's relaxation began in space group F-43m with 14 atoms in the primitive cell, and didn't keep that symmetry.", "The magnetic order is undecided, since the lowest states are too close to rank with confidence.", "The magnetic order is in doubt, since the runs that ranked the orders may have filled the orbitals differently.", "The electrons with a U may settle in several states, and this is the lowest that a search found in this cell."]}, "run_times": {"this_property": ["Our DFT code, r²SCAN+U single point with density of states (28 atoms, 5×5×5 k-mesh, 12×12×12 k-mesh for the density of states, spin-polarised): 8.1 min on 16 vCPUs (AMD EPYC)."]}}